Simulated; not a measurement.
{"conductor": "Cu (fcc)", "boundary": "Σ9 (114)[1-10] symmetric tilt boundary", "disorientation_deg": 38.9, "guest": "Ti", "series": ["The resistance that guests add to the Σ9 (114)[1-10] symmetric tilt boundary of Cu (fcc)", "The resistance that Ti adds to conductors' grain boundaries"], "method": "Landauer transmission at zero bias between two semi-infinite perfect crystals, from plane-wave PAW DFT in our DFT code, in r²SCAN, PBEsol and LAK (the meta-GGA of Lebeda, Aschebrock and Kümmel), all on one structure. The junction's potential comes from a slab of 128 atoms, with about 15 Å or more of each crystal, k-points that span 38 Å or more, a Gaussian smearing of 0.1 eV and no search for lower electronic states. Each crystal's potential comes from a bulk run of its own. The plane waves fade out smoothly around 450 eV in r²SCAN, 360 eV in PBEsol and 570 eV in LAK. The conductance per area, G, is averaged over the electrons' energies at 300 K, with the atoms at rest, and is summed over 783 inequivalent k-points in r²SCAN, which the program refined. With G₁ and G₂ the perfect crystals' ballistic conductances, the specific resistance is 1/G − (1/G₁ + 1/G₂)/2, a formula that takes the arriving electrons' directions to be randomised. 1 fΩ m² is 10⁻¹⁵ Ω m². Those sizes and methods are of the cell with 3.69 guests per nm². The clean boundary has the same cutoffs, in its own repeat.", "structure_found_by": "The clean boundary is flat, ordered and at 0 K. 12,279 trials on interatomic potentials, ranked by the learned potential PET-MAD, proposed its forms. r²SCAN relaxed the best in a periodic bicrystal, whose boundaries are about 11 Å apart, and this is the lowest that ended soundly, or the simplest that ties with it. It was then set between two perfect crystals at r²SCAN's lattice, which were held at the offset of that bicrystal's grains, and r²SCAN relaxed the 24 Å between them again, in a slab with about 7 Å or more of each. At 0.92 guests per nm², a learned potential proposed the guest's sites, r²SCAN relaxed 7 of them, and the lowest sound one was taken. Each denser cell starts from that site in a smaller repeat, with no new search, so it needn't be the lowest form at its coverage, and whether it would form wasn't calculated. Every cell was relaxed as a bicrystal with guests at one of its two boundaries, whose grains could part and slide, and then between perfect crystals as the clean one was. The guests are an ordered array, and not a random one. The dilute guest had no moment over 0.1 μB, so no cell has spin.", "tests": "On 15 ordered grain boundaries in 11 conductors, 25 Å of each crystal in the slab changed the resistance by at most 0.5%. Relaxing a region about 10 Å thicker around each of those boundaries changed its resistance by at most 2%. As a second code, SIESTA with TBtrans repeated 200 of our smaller ordered boundaries in PBEsol, on the same structures and by the same formula. Of those, 95 had a guest, and 183 were drawn at random. It gave no result on 2 more. Our DFT code's whole resistance differed from SIESTA's by a median 1.3%, and by at most 20%. In seven null tests, in which the guest was the host's own atom in a shaken supercell, the resistance came within 1.5% of the clean boundary's, and our margin for a real change is twice that. Without the refined run, what the guests add in the main method moved by a median 0.2% of the clean boundary's resistance, and by at most 3%, in 51 cells of 19 cases. A null test at copper's coherent twin was then 3.6% off, so without that run the margin is 7% at a boundary that reflects under a tenth.", "lab_check": "We found no usable measurement of what a known amount of an impurity adds to a boundary's resistance. On elemental metals' clean boundaries this method missed its lab check, as in earlier studies, since real polycrystals resisted up to several times as much.", "doubts": ["Some of these results are doubtful; see the notes after them."], "the_dilute_site": {"about": "In r²SCAN, PBEsol and RPBE, on r²SCAN's structures, scaled to each method's lattice, at a fixed length and at 0 K. A negative energy favours the boundary over the guest's lowest site in the bulk. In 20 tests, twice the area moved such an energy by about 0.04 eV on average (3 to 6% of the mean size), and by 0.2 eV at most. The lab check above isn't of these energies.", "sort": "in place of Cu", "distance_from_the_boundary's_plane_A": 1.99, "segregation_energy_eV": {"r²SCAN": -0.42, "PBEsol": -0.41, "RPBE": -0.33}}, "by_coverage": [{"guests_per_nm2": 0.92, "guests'_spacing_along_their_rows_and_between_those_A": [10.1, 10.7], "doubts": ["Some of these results are doubtful; see the notes after them."], "results": {"r²SCAN": {"specific_resistance_fOhm_m2": 0.266, "conductance_per_fOhm_m2": 0.8698, "perfect_crystal's_ballistic_conductance_per_fOhm_m2": 1.13, "percent_of_channels_reflected": 23.1, "program's_estimate_of_the_k_sum's_error_in_the_conductance_percent": 0.4}, "PBEsol": {"specific_resistance_fOhm_m2": 0.268, "conductance_per_fOhm_m2": 0.8701, "perfect_crystal's_ballistic_conductance_per_fOhm_m2": 1.13, "percent_of_channels_reflected": 23.3, "program's_estimate_of_the_k_sum's_error_in_the_conductance_percent": 0.4}, "LAK": {"specific_resistance_fOhm_m2": 0.27, "conductance_per_fOhm_m2": 0.8649, "perfect_crystal's_ballistic_conductance_per_fOhm_m2": 1.13, "percent_of_channels_reflected": 23.4, "program's_estimate_of_the_k_sum's_error_in_the_conductance_percent": 0.4}}, "clean_boundary's_specific_resistance_fOhm_m2": {"r²SCAN": 0.118, "PBEsol": 0.118, "LAK": 0.122}, "added_resistance_fOhm_m2": {"r²SCAN": 0.148, "PBEsol": 0.15, "LAK": 0.148}, "added_as_percent_of_the_clean": {"r²SCAN": 126, "PBEsol": 128, "LAK": 121}, "agreement": "All 3 methods with a value have it raise the resistance, by 121% to 128%.", "in_r²SCAN": {"guest's_neighbours_within_1.25_times_its_shortest_bonds_A": {"Cu": [2.57, 2.57, 2.66, 2.68, 2.68, 2.68, 2.68, 2.69, 2.72, 2.72, 2.73, 2.73, 2.73]}, "widening_over_the_clean_boundary_A": 0.04, "grains'_slide_from_the_start_A": 0.01, "largest_change_in_a_distance_under_3.5_A_from_the_start_A": 0.02, "guest's_Bader_charge_e": 1.42}, "notes_on_the_results": {"doubts": ["In r²SCAN and PBEsol and LAK this cell or the clean one lacks the second, refined self-consistent run, so their difference is less sure."]}}, {"guests_per_nm2": 3.69, "guests'_spacing_along_their_rows_and_between_those_A": [2.5, 10.7], "doubts": ["Some of these results are doubtful; see the notes after them."], "results": {"r²SCAN": {"specific_resistance_fOhm_m2": 0.403, "conductance_per_fOhm_m2": 0.7773, "perfect_crystal's_ballistic_conductance_per_fOhm_m2": 1.13, "percent_of_channels_reflected": 31.3, "program's_estimate_of_the_k_sum's_error_in_the_conductance_percent": 0.5}, "PBEsol": {"specific_resistance_fOhm_m2": 0.412, "conductance_per_fOhm_m2": 0.7732, "perfect_crystal's_ballistic_conductance_per_fOhm_m2": 1.13, "percent_of_channels_reflected": 31.9, "program's_estimate_of_the_k_sum's_error_in_the_conductance_percent": 0.5}, "LAK": {"specific_resistance_fOhm_m2": 0.404, "conductance_per_fOhm_m2": 0.7755, "perfect_crystal's_ballistic_conductance_per_fOhm_m2": 1.13, "percent_of_channels_reflected": 31.3, "program's_estimate_of_the_k_sum's_error_in_the_conductance_percent": 0.6}}, "clean_boundary's_specific_resistance_fOhm_m2": {"r²SCAN": 0.118, "PBEsol": 0.118, "LAK": 0.122}, "added_resistance_fOhm_m2": {"r²SCAN": 0.285, "PBEsol": 0.294, "LAK": 0.282}, "added_as_percent_of_the_clean": {"r²SCAN": 242, "PBEsol": 250, "LAK": 231}, "agreement": "All 3 methods with a value have it raise the resistance, by 231% to 250%.", "in_r²SCAN": {"guest's_neighbours_within_1.25_times_its_shortest_bonds_A": {"Ti": [2.53, 2.53], "Cu": [2.64, 2.65, 2.7, 2.74, 2.74, 2.76, 2.76, 2.78, 2.78, 2.82, 2.82]}, "widening_over_the_clean_boundary_A": 0.15, "grains'_slide_from_the_start_A": 0.01, "largest_change_in_a_distance_under_3.5_A_from_the_start_A": 0.2, "guest's_Bader_charge_e": 1.11}, "notes_on_the_results": {"doubts": ["In r²SCAN and PBEsol and LAK this cell or the clean one lacks the second, refined self-consistent run, so their difference is less sure."]}}], "the_boundary": {"about": "In r²SCAN, for the clean boundary in the periodic bicrystal. A bond joins atoms within 3.05 Å. An atom is disturbed if its neighbours lie, as a root mean square, over a tenth of the shortest bond from their places in either grain. The grains are distorted even in their middles, so the bicrystal's two boundaries interact. ", "lattice_constants_A": [3.576, 3.576, 3.576], "energy_J_m2": 0.664, "excess_volume_A3_per_A2": 0.12, "repeat's_area_A2": 27.1, "the_boundary's_plane_is": "a glide plane", "disturbed_atoms_per_nm2": 51.6, "net_bonds_missing_per_nm2": 7.4, "shortest_distances_A": {"bicrystal": {"Cu–Cu": 2.41}, "bulk": {"Cu–Cu": 2.53}}}, "structure_at_3.69_guests_per_nm2": {"guest's_place_among_the_atoms_between_counted_from_0": 23, "repeat_in_the_plane_A": [[2.5284, 0.0, 0.0], [0.0, 10.727, 0.0]], "lower_crystal": {"fills_the_heights_below_A": -0.379, "vectors_A": [[-2.5284, 0.0, 0.0], [0.0, -10.727, 0.0], [1.2642, -4.1716, 0.4214]], "atoms_A": [["Cu", 1.898, 8.03, 5.731]]}, "atoms_between_A": [["Cu", 1.898, 2.075, -0.168], ["Cu", 0.634, 8.623, 0.243], ["Cu", 1.898, 4.457, 0.679], ["Cu", 0.634, 0.285, 1.085], ["Cu", 1.898, 6.837, 1.513], ["Cu", 0.634, 2.676, 1.941], ["Cu", 1.898, 9.215, 2.332], ["Cu", 0.634, 5.059, 2.788], ["Cu", 1.898, 0.879, 3.18], ["Cu", 0.634, 7.43, 3.622], ["Cu", 1.898, 3.283, 4.053], ["Cu", 0.634, 9.797, 4.418], ["Cu", 1.898, 5.665, 4.911], ["Cu", 0.634, 1.485, 5.26], ["Cu", 1.899, 8.008, 5.74], ["Cu", 0.634, 3.907, 6.168], ["Cu", 1.898, 10.39, 6.466], ["Cu", 0.634, 6.249, 7.097], ["Cu", 1.898, 2.096, 7.321], ["Cu", 0.633, 8.609, 7.848], ["Cu", 1.898, 4.437, 8.349], ["Cu", 0.634, 0.303, 8.487], ["Cu", 0.634, 2.527, 9.446], ["Ti", 1.898, 6.822, 9.503], ["Cu", 1.897, 9.437, 9.881], ["Cu", 0.634, 4.629, 10.598], ["Cu", 0.633, 0.601, 10.94], ["Cu", 0.633, 8.235, 11.59], ["Cu", 1.897, 2.581, 11.681], ["Cu", 1.898, 6.124, 12.114], ["Cu", 1.897, 10.231, 12.701], ["Cu", 0.633, 4.116, 13.125], ["Cu", 0.633, 1.52, 13.704], ["Cu", 1.897, 8.003, 13.725], ["Cu", 1.897, 5.705, 14.551], ["Cu", 0.633, 9.872, 14.825], ["Cu", 1.897, 3.271, 15.154], ["Cu", 0.633, 7.474, 15.785], ["Cu", 1.897, 0.949, 15.965], ["Cu", 0.633, 5.037, 16.568], ["Cu", 1.897, 9.286, 16.933], ["Cu", 0.633, 2.684, 17.307], ["Cu", 1.897, 6.844, 17.823], ["Cu", 0.633, 0.335, 18.135], ["Cu", 1.897, 4.451, 18.642], ["Cu", 0.633, 8.655, 19.024], ["Cu", 1.897, 2.085, 19.436], ["Cu", 0.633, 6.248, 19.897], ["Cu", 1.897, 10.437, 20.262], ["Cu", 0.633, 3.859, 20.73], ["Cu", 1.897, 8.045, 21.129], ["Cu", 0.633, 1.479, 21.548], ["Cu", 1.897, 5.651, 21.984], ["Cu", 0.633, 9.826, 22.378], ["Cu", 1.897, 3.259, 22.819], ["Cu", 0.633, 7.44, 23.233]], "upper_crystal": {"fills_the_heights_above_A": 23.441, "vectors_A": [[2.5284, 0.0, 0.0], [0.0, 10.727, 0.0], [-1.2642, 4.1716, 0.4214]], "atoms_A": [["Cu", 0.633, 2.662, 17.331]]}}, "notes_on_the_results": {"doubts": ["Few or none of the search's random starts led straight to this form, so a lower one may well exist."]}, "run_times": ["r²SCAN relaxation between two leads, in our DFT code (90 atoms): 10 s on one H200.", "r²SCAN relaxation of a bicrystal and its third vector, in our DFT code (216 atoms): 20 s on one H100.", "r²SCAN relaxation of a bicrystal and its third vector, in our DFT code (216 atoms): 149 s on 32 vCPUs (Intel Xeon).", "r²SCAN relaxation between two leads, in our DFT code, 2 runs (90 to 360 atoms): 24 to 43 s each on one H100.", "r²SCAN transmission in our DFT code, 2 runs (128 to 512 atoms): 85 to 762 s each on one H100.", "PBEsol transmission in our DFT code, 3 runs (128 to 512 atoms): 89 to 793 s each on one H100.", "LAK transmission in our DFT code, 2 runs (128 to 512 atoms): 95 to 2,596 s each on one H100.", "r²SCAN relaxation of a bicrystal and its third vector, in our DFT code, 2 runs (54 atoms): 28 to 90 s each on 16 vCPUs (AMD EPYC, Intel Xeon).", "r²SCAN transmission in our DFT code (128 atoms): 3,203 s on 32 vCPUs (Intel Xeon).", "LAK transmission in our DFT code (128 atoms): 1,818 s on 32 vCPUs (Intel Xeon)."]}